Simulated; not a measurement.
{"formula": "ZrTa5Nb6", "space_group": "Immm", "property": "orbital make-up of the electronic states", "method": {"name": "r²SCAN, with Löwdin's projections of the states", "program": "our DFT code", "known_error": "In our tests on 61 crystals, our DFT code and VASP agreed within 0.05 eV on a centre and 1 point on a share nine times in ten, but another choice of orbitals often changes a share by 10 to 60% of itself, and typically moves a centre by 0.1 eV, or by 0.3 for an early metal's d and 0.7 for a metal's p."}, "notes": ["Our DFT code projects the states on free atoms' orbitals, made orthogonal by Löwdin's method, and our own script averages over energy, so counts and shares are approximate.", "A shell's centre is the mean energy of the middle 80% of its filled states, over all its element's atoms, and its marks are the means around their 10% and 90% points. Its count includes its share of the bonds, so a formally empty shell has one too.", "Energies are from the Fermi level, and states are counted down to −17 eV. A shell may have gaps between its marks, so its centre is a mean and needn't be a level. Weight in a distant band can pull a mark far out, and the centre too.", "Densities of states are of both spins, and are converged to about 5%, except beside narrow peaks and in dips. Those at the Fermi level are averaged over about 0.1 eV, so beside a steep edge they take in its tail.", "The rest of the states lies in shells that aren't named, such as most elements' outer s, or in no orbital, as between the atoms. Most metals' empty p shells aren't projected on, so their neighbours' counts and shares take in part of that weight.", "These states are calculated without spin–orbit coupling, which would split Ta 5d."], "structure": {"cell": {"a": 4.708, "b": 6.67, "c": 14.054}, "sites": [["Zr", "2a", 0, 0, 0], ["Ta", "2d", 0.5, 0, 0.5], ["Ta", "4i", 0, 0, 0.3329], ["Ta", "4j", 0.5, 0, 0.1668], ["Nb", "4h", 0, 0.2393, 0.5], ["Nb", "8l", 0, 0.2542, 0.1705]], "relaxed_in": "r²SCAN", "starting_structure": "a calculated one from the Alexandria database"}, "values": {"filled_shells": {"Zr 4d": {"electrons_per_atom": 3.1, "centre_eV": -1.55, "lower_mark_eV": -3.4, "upper_mark_eV": -0.2}, "Ta 5d": {"electrons_per_atom": 3.9, "centre_eV": -1.62, "lower_mark_eV": -3.4, "upper_mark_eV": -0.3}, "Nb 4d": {"electrons_per_atom": 4.3, "centre_eV": -1.66, "lower_mark_eV": -3.5, "upper_mark_eV": -0.3}}, "states_at_the_fermi_level_per_eV_per_atom": 1.44, "mean_states_per_eV_per_atom_in_ranges_from_the_fermi_level": {"−1.5 to 0 eV": 1.54, "−0.3 to 0 eV": 1.67, "0 to 0.3 eV": 1.22, "0 to 1.5 eV": 0.68}, "shares_at_the_fermi_level_percent": {"Nb 4d": 45, "Ta 5d": 32, "Zr 4d": 8, "the rest": 15}, "states_at_the_fermi_level_per_eV_per_atom_of_its_element": {"Zr 4d": 1.33, "Ta 5d": 1.12, "Nb 4d": 1.29}}, "ground_state": {"method": "r²SCAN", "program": "our DFT code", "energy_above_hull_meV_per_atom": 43, "magnetic_order": "none"}, "notes_on_the_results": {"notes": ["Within 1.5 eV of the Fermi level the density of states, per eV and atom and averaged over about 0.1 eV, is highest (1.89) at −1.35 eV. It stays above half of that from −1.73 to +0.42 eV, which reaches beyond those 1.5 eV. Within 1.5 eV of the Fermi level it is lowest (0.34) at +1.20 eV."]}, "run_times": {"this_property": ["Our DFT code, r²SCAN single point with density of states (12 atoms, 8×8×8 k-mesh, 15×15×15 k-mesh for the density of states): 64 s on 16 vCPUs (AMD EPYC)."]}}